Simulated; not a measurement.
{"formula": "Hf2CP", "space_group": "P6_3/mmc", "property": "orbital make-up of the electronic states", "method": {"name": "r²SCAN, with Löwdin's projections of the states", "program": "our DFT code", "known_error": "In our tests on 61 crystals, our DFT code and VASP agreed within 0.05 eV on a centre and 1 point on a share nine times in ten, but another choice of orbitals often changes a share by 10 to 60% of itself, and typically moves a centre by 0.1 eV, or by 0.3 for an early metal's d and 0.7 for a metal's p."}, "notes": ["Our DFT code projects the states on free atoms' orbitals, made orthogonal by Löwdin's method, and our own script averages over energy, so counts and shares are approximate.", "A shell's centre is the mean energy of the middle 80% of its filled states, over all its element's atoms, and its marks are the means around their 10% and 90% points. Its count includes its share of the bonds, so a formally empty shell has one too.", "Energies are from the Fermi level, and states are counted down to −17 eV. A shell may have gaps between its marks, so its centre is a mean and needn't be a level. Weight in a distant band can pull a mark far out, and the centre too.", "Densities of states are of both spins, and are converged to about 5%, except beside narrow peaks and in dips. Those at the Fermi level are averaged over about 0.1 eV, so beside a steep edge they take in its tail.", "The rest of the states lies in shells that aren't named, such as most elements' outer s, or in no orbital, as between the atoms. Most metals' empty p shells aren't projected on, so their neighbours' counts and shares take in part of that weight.", "These states are calculated without spin–orbit coupling, which would split Hf 5d."], "structure": {"cell": {"a": 3.422, "c": 11.964}, "sites": [["Hf", "4f", "1/3", "2/3", 0.6046], ["C", "2a", 0, 0, 0], ["P", "2c", "1/3", "2/3", 0.25]], "relaxed_in": "r²SCAN", "starting_structure": "a calculated one, made by putting other elements into a structure from the Materials Project or the Crystallography Open Database and relaxing it with the learned potential PET-OMat"}, "values": {"filled_shells": {"Hf 5d": {"electrons_per_atom": 2.9, "centre_eV": null, "lower_mark_eV": null, "upper_mark_eV": -0.7}, "C 2p": {"electrons_per_atom": 3.4, "centre_eV": -3.4, "lower_mark_eV": -5.3, "upper_mark_eV": -2.2}, "P 3p": {"electrons_per_atom": 3.8, "centre_eV": -3.38, "lower_mark_eV": -5.6, "upper_mark_eV": -1.3}}, "states_at_the_fermi_level_per_eV_per_atom": 0.37, "mean_states_per_eV_per_atom_in_ranges_from_the_fermi_level": {"−1.5 to 0 eV": 0.27, "−0.3 to 0 eV": 0.33, "0 to 0.3 eV": 0.41, "0 to 1.5 eV": 0.24}, "shares_at_the_fermi_level_percent": {"Hf 5d": 78, "P 3p": 11, "C 2p": 6, "the rest": 5}, "states_at_the_fermi_level_per_eV_per_atom_of_its_element": {"Hf 5d": 0.58, "C 2p": 0.093, "P 3p": 0.16}}, "ground_state": {"method": "r²SCAN", "program": "our DFT code", "energy_above_hull_meV_per_atom": 25, "magnetic_order": "none"}, "notes_on_the_results": {"notes": ["Part of Hf 5d lies far down, among the s bands, which pull its lower mark down to −9.8 eV, and can pull its centre too, which comes out at −3.71 eV, so neither is given as a value.", "Within 1.5 eV of the Fermi level the density of states, per eV and atom and averaged over about 0.1 eV, is highest (0.42) at +0.10 eV. It stays above half of that from −1.08 to +0.53 eV. Within 1.5 eV of the Fermi level it is lowest (0.10) at +0.85 eV."]}, "run_times": {"this_property": ["Our DFT code, r²SCAN single point with density of states (8 atoms, 432 k-points, 2,904-point k-mesh for the density of states): 39 s on 4 vCPUs (AMD EPYC)."]}}